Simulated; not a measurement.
{"film": "amorphous InGaZnO₄ of low density (5.53 g/cm³)", "defect": "one added H", "method": "Plane-wave PAW DFT in VASP 6.6.1, with the potentials In_d, Ga_d_GW, Zn, O and H, at 450 eV, in a periodic amorphous cell of about 72 metal atoms, made self-consistent at the one k-point (¼, ¼, ¼). Each run begins with a rough one in PBEsol, which in a charged cell gives a BRMIX warning, as it starts from neutral atoms. Every run is a single point at a structure that r²SCAN relaxed in our DFT code, in a cell that a learned potential had quenched. A defect's structure is a minimum from a search about one site. It needn't be the lowest there, nor its charge the stable one. The cell has one defect for about 100 O, and a uniform background cancels any charge. Its O are matched to the perfect film's by the least movement, which also names any vacant site, and a distance from the defect is from the nearest of that site and its H. r²SCAN and LAK are meta-GGAs, and HSE06 is a screened hybrid. A quadrupole coupling, as NMR sees it, is C_Q = eQV_zz/h, where V_zz is the largest principal value in size of the electric field gradient at the nucleus, with the atoms at rest and no spin. η is that tensor's asymmetry, from 0 to 1, and near 1 the sign of C_Q means little. Q is 2.85783 for ²H, −25.58 for ¹⁷O, 772 for ¹¹⁵In, 107 for ⁷¹Ga and 122 for ⁶⁷Zn, in mb (Pyykkö, Mol. Phys. 116, 1328, 2018), the last good to 8%. The cores are frozen, so their polarisation is left out. The atoms described are any H, any hydroxyl's O, the nearest metal to any H on metal and, where electrons are trapped, the nearby metal or pair of metals whose spheres gain most s electrons in r²SCAN. Beside an H, those must also match the metals that hold the electrons in our DFT code. If that leaves no O or no metal, the most changed one is added, which is that within 4 Å whose 1s level the defect moves most, up or down. In, Ga and Zn count as bonded to O within 2.65, 2.35 and 2.5 Å, and to H within 2.45, 2.2 and 2.25, and H to O within 1.3.", "film's_making": "The film is modelled by 8 cubic, periodic and stoichiometric cells of 168 atoms, with no surface and no hydrogen of their own. A learned potential cooled each from a melt, at 10 K/ps from 1,900 to 700 K, in a swollen box that it then released, which left it less dense, with wider voids. r²SCAN relaxed the cells to zero pressure, though a cube keeps a shear stress of about 1 GPa, and aged them: it put a vacancy (neutral, and +2) or a proton at each O, or a hydride beside each metal atom, relaxed, undid that and relaxed again, and kept any form that was over 0.04 eV lower with no O–O or metal–metal bond. A wider search can still find lower ones. A sputtered or ALD film isn't made so, and its structure may differ.", "known_errors": "Against PySCF's r²SCAN with all electrons in 11 small molecules, the gradients at In, Ga and Zn were on average 10 to 12% too small with the usual potentials, and 2 to 4% with semicore ones, which free the next s and p shells. With either they were about 4% too small at O, and 3% too large at H. In four cells of amorphous InGaZnO₄, semicore potentials raised In's by 10%, Ga's by 9% and Zn's by 4%. No value here is corrected for that. In five defects' cells with the usual potentials, a cutoff of 600 eV or four k-points moved an element's in r²SCAN by under 1% on average. No larger cell was tried, and no second code has repeated a film.", "lab_check": "Against seven measured couplings of Zn, Ga and O in crystalline oxides and hydroxides, r²SCAN's median miss was 20%, which misses our bar of 15%, LAK's 20% and HSE06's 18%. r²SCAN's were 20 to 26% too small at three Ga, 43% at the one Zn, and up to 17% too large at three O. With semicore potentials, which we tried afterwards, its median miss was 18%. We found none at In or H, or in a film.", "series": "Quadrupole couplings: added H atoms in amorphous InGaZnO₄ of low density (5.53 g/cm³)", "cell": {"name": "cell 1, site 145", "atoms_with_no_defect": "In24 Ga24 Zn24 O96", "side_Å": 13.11, "film's_density_g/cm³": 5.53}, "charge": "+1", "hydrogen_is": "a hydroxyl", "atoms_within_4_Å_of_the_defect_or_described_below,_by_their_numbers_in_this_cell,_xyz_in_Å": "H 168: 0.00 0.00 0.00; O 145: -0.18 0.63 0.71; O 163: -0.89 1.65 -1.57; In 8: 1.86 1.31 1.28; Ga 28: -1.65 2.04 0.15; O 90: 2.75 -0.11 -0.07; In 3: -0.86 0.31 2.85; Ga 44: -1.80 0.35 -2.39; O 80: 1.18 0.09 2.96; O 141: -0.81 -1.03 -3.04; O 91: -2.04 1.79 1.97; O 121: 1.80 2.81 -0.32; Zn 53: 2.83 -0.65 -2.00; O 165: -3.30 -0.31 -1.44; Zn 48: 2.44 2.17 -2.04; O 134: -2.80 -2.59 0.57; O 148: -1.13 3.83 -0.18", "about_this_form": ["The film doesn't go back once this defect is undone, so its changes include a lasting rearrangement."], "nuclei": [{"nucleus": "²H of atom 168", "is": "a hydroxyl's H", "neighbours_(and_how_many_O_each_metal_has)": "nearest O at 0.964 and 2.44 Å; its O has Ga at 2.12 Å (5 O), In at 2.23 Å (6 O), In at 2.27 Å (5 O)", "C_Q_MHz": {"r²SCAN": 0.308, "LAK": 0.309, "HSE06": 0.31}, "η": {"r²SCAN": 0.03, "LAK": 0.03, "HSE06": 0.03}}, {"nucleus": "¹⁷O of atom 145", "is": "a hydroxyl's O", "neighbours_(and_how_many_O_each_metal_has)": "Ga at 2.12 Å (5 O), In at 2.23 Å (6 O), In at 2.27 Å (5 O); H at 0.964 Å", "from_the_defect_Å": 0.96, "in_the_perfect_film": "Ga at 1.90 Å (5 O), In at 2.25 Å (6 O), In at 2.25 Å (6 O), In at 2.32 Å (5 O)", "moved_from_there_Å": 1.99, "in_the_perfect_film_in_r²SCAN": {"C_Q_MHz": -2.88, "η": 0.75}, "C_Q_MHz": {"r²SCAN": -6.91, "LAK": -7.11, "HSE06": -6.9}, "η": {"r²SCAN": 0.33, "LAK": 0.3, "HSE06": 0.33}}, {"nucleus": "⁷¹Ga of atom 44", "is": "the most changed metal within 4 Å", "neighbours": "O at 1.79, 1.82, 1.88 and 1.90 Å; nearest metal In at 2.96 Å", "from_the_defect_Å": 3.01, "in_the_perfect_film": "O at 1.80, 1.81, 1.90 and 1.90 Å; nearest metal In at 2.98 Å", "moved_from_there_Å": 0.3, "in_the_perfect_film_in_r²SCAN": {"C_Q_MHz": 20.8, "η": 0.73}, "C_Q_MHz": {"r²SCAN": 22.2, "LAK": 22.2, "HSE06": 23.0}, "η": {"r²SCAN": 0.51, "LAK": 0.51, "HSE06": 0.51}}], "other_atoms_within_4_Å": {"columns": "the atom (and its neighbours), its distance from the defect in Å, C_Q in MHz in the perfect film in r²SCAN, the same here in r²SCAN, LAK and HSE06, and η here in r²SCAN", "rows": ["O 163 (Ga2Zn) 2.44 4.62 4.91 4.64 5.03 0.44", "In 8 (6 O) 2.62 -169 188 186 198 0.54", "Ga 28 (5 O) 2.63 16.7 -17.9 -18.0 -18.7 0.59", "O 90 (InGaZn) 2.75 5.53 5.02 4.67 5.19 0.20", "In 3 (5 O) 2.99 -300 -263 -259 -280 0.47", "O 80 (In2Zn) 3.18 5.77 5.61 5.24 5.82 0.31", "O 141 (In2Ga) 3.31 4.84 4.77 4.24 5.08 0.40", "O 91 (InGaZn) 3.35 3.29 3.36 3.03 3.59 0.86", "O 121 (InZn2, was In2Zn2) 3.35 -1.98 2.88 2.78 2.95 0.09", "Zn 53 (4 O) 3.52 43.0 -20.9 -21.1 -21.9 0.84", "O 165 (InGa2Zn) 3.62 -2.66 -3.40 -3.22 -3.53 0.68", "Zn 48 (4 O) 3.85 -21.8 -21.1 -21.4 -22.3 0.96", "O 134 (Ga3) 3.86 5.24 4.79 4.45 4.94 0.69", "O 148 (InGaZn, was InGaZn2) 3.99 -0.84 2.95 2.74 3.13 0.46"]}, "run_times": ["r²SCAN ground state, with core levels and field gradients, in VASP, 2 runs (168 to 169 atoms): 665 to 1,008 s each on 16 vCPUs (AMD EPYC, Intel Xeon).", "LAK ground state, with core levels and field gradients, in VASP (169 atoms): 977 s on 16 vCPUs (Intel Xeon).", "HSE06 ground state, with core levels and field gradients, in VASP (169 atoms): 2,749 s on 16 vCPUs (Intel Xeon)."]}